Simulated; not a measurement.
{"formula": "Y2CoRuO6", "space_group": "P2_1/c", "property": "surface energy and band edges", "of": {"face": "(0 1 0)", "termination": "half a plane of O, with half a plane of O at 0.66 Å and Y at 1.30 Å beneath it as cut"}, "method": {"name": "r²SCAN+U (U = 2.3 eV on Co) on a slab, with HSE06 for the band edges that are marked so", "program": "dft", "known_error": "Magnets with a gap are untested, and on ten faces of other crystals ionisation energies were on average 0.8 eV too low in r²SCAN and 0.4 eV off in HSE06, and up to 1.7 and 1.1 too low. No slab in those tests had a U."}, "notes": ["The slab was started in the crystal's magnetic order, and no other was tried at the face.", "The band edges are the crystal's own, and leave out the face's states in the gap.", "The moments are sizes, for each element's outermost atoms, however deep those lie. Each is within a sphere whose radius is about 0.4 of its atom's shortest bond, so a change in that bond at the face changes the value by that alone.", "The cut isn't flat, but goes round some atoms.", "The cut breaks 20.2 Y–O (2.27 to 2.69 Å) and 10.1 Co–O (2.08 to 2.09 Å) bonds per nm², for the two new faces together.", "The slab is bare and stoichiometric. A learned potential (PET-OMat) chose its cut and starting positions, from which r²SCAN+U relaxed it, with its middle held. A reconstruction may have been missed.", "The remaining notes are on the crystal's structure and ground state.", "r²SCAN+U can choose the wrong magnetic order, or give one to a crystal that really has none."], "caution": "Some of these results are doubtful; see the notes after them.", "values": {"surface_energy_J_per_m2": 1.71, "ionisation_energy_eV": 5.23, "electron_affinity_eV": 4.72, "ionisation_energy_hse06_eV": 6.21, "electron_affinity_hse06_eV": 4.31, "gap_at_face_eV": 0.16, "filled_surface_states_above_valence_top_eV": 0.35, "tensile_surface_stress_averaged_over_directions_N_per_m": -0.4, "outer_atoms_move_out_from_slab_middle_A": {"O": -0.24}, "moment_within_spheres_of_topmost_atoms_μB": {"Co": 2.39, "Ru": 0.9}, "their_moment_within_spheres_in_the_crystal_μB": {"Co": 2.57, "Ru": 1.11}}, "structure": {"cell": {"a": 5.257, "b": 5.765, "c": 9.191, "beta": 124.85}, "sites": [["Y", "4e", 0.2187, 0.0792, 0.7481], ["Co", "2a", 0, 0, 0], ["Ru", "2d", 0.5, 0, 0.5], ["O", "4e", 0.1284, 0.1896, 0.4423], ["O", "4e", 0.2594, 0.6954, 0.438], ["O", "4e", 0.3815, 0.0452, 0.2587]], "relaxed_in": "r²SCAN+U (U = 2.3 eV on Co)", "starting_structure": "a guess, made by putting other elements into another crystal's structure, and relaxing or resizing it with learned potentials", "slab": {"atoms": 60, "thickness_A": 17.3, "surface_cell": {"a": 5.26, "b": 7.54, "gamma": 90.0}}}, "ground_state": {"method": "r²SCAN+U", "program": "dft", "energy_above_hull_meV_per_atom": 9, "magnetic_order": "antiferromagnetic"}, "notes_on_the_results": {"notes": ["Those differ slightly, which adds to the error of any difference between the runs, and can by itself fail a check.", "In HSE06 the crystal and the slab may have their open shells in different states, so its band edges are less sure.", "In the slab's middle, the orbitals that have a U started from the crystal's own filling. Near its faces they went on from a thinner slab's, which had started from that too. The free atoms were slightly shaken. Some or all of the outer Co ions ended in another filling than the crystal's. The outer ions' other fillings weren't searched, and one may lie lower.", "Another cut of this face gives 1.56 J/m².", "The remaining notes are on the crystal's structure and ground state.", "The crystal has moments on Ru, which has no U, and in our tests on such compounds the gap in r²SCAN+U was typically a third of HSE06's.", "The ground state leaves out spin–orbit coupling, which is strong on Ru, and can change or remove the moments, and with them the order and any gap."]}, "run_times": {"this_property": ["The learned potential PET-OMat, first guess at the structure, which DFT may not use (20 atoms): 9 s on 4 vCPUs (Intel Xeon).", "The learned potential PET-OMat, screening and relaxations of candidate slabs, 4 runs: from 82 s (at most 96 atoms, 1 face) to 6.3 min (at most 96 atoms, 14 faces) on 16 vCPUs, summing to 16 min.", "r²SCAN+U relaxation in a fixed cell, with its SCF unconverged (80 atoms, 9 k-points, spin-polarised, cell with vacuum): 16 min on 16 vCPUs (AMD EPYC).", "r²SCAN+U relaxation in a fixed cell (80 atoms, 9 k-points, spin-polarised, cell with vacuum, 10 steps): 1.9 h on 32 vCPUs (AMD EPYC).", "r²SCAN+U single point, 16 runs (spin-polarised): from 17 s (20 atoms, 144 k-points) to 19 min (60 atoms, 110 k-points, cell with vacuum) on 16 vCPUs, summing to 42 min.", "r²SCAN+U relaxation in a fixed cell, 9 runs (spin-polarised): from 46 s (20 atoms, 144 k-points, 5 steps) to 8.1 min (40 atoms, 15 k-points, cell with vacuum, 12 steps) on 16 vCPUs, summing to 33 min.", "r²SCAN+U single point with band energies, 5 runs (spin-polarised): from 12 s (20 atoms, 36 k-points, bands at 1 k-point) to 6.2 min (60 atoms, 24 k-points, bands at 29 k-points, cell with vacuum) on 16 vCPUs, summing to 14 min.", "HSE06 single point with band energies (20 atoms, 36 k-points, bands at 5 k-points, spin-polarised): 58 s on 16 vCPUs (AMD EPYC).", "HSE06 single point, with its SCF unconverged, 3 runs (40 atoms, 12 k-points, spin-polarised, cell with vacuum): 3.7 to 7.8 min each on 16 vCPUs, summing to 18 min.", "HSE06 single point, 3 runs (40 atoms, 12 k-points, spin-polarised, cell with vacuum): 89 min to 6.4 h each on 16 vCPUs (AMD EPYC), summing to 9.4 h.", "Together these used 249 vCPU-hours.", "These runs were for 4 cuts of its faces together."]}}